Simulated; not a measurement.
{"molecule": "In(NH3)", "what": "The cross section and rate for the ionisation of ammineindium by electrons, with its polarisability, in the gas", "formula": "H3InN", "ligands": {"NH3": "ammine"}, "about": "Each species is calculated as one molecule in vacuum, in its lowest form found. Molecules are chosen to fill series, and some have never been made.", "series": ["The ions of M(NH3), in the gas", "The ions of InL (L neutral), in the gas", "The ions of InHₙ(NH3), in the gas", "The ions of InMeₙ(NH3), in the gas", "The ions of InClₙ(NH3), in the gas"], "method": {"structure": "The lowest form found of the neutral, a doublet, from starts that the learned potential OrbMol-v2 proposed. It was relaxed in ωB97X-D3(BJ), in PySCF.", "cross_section": "The binary-encounter-Bethe (BEB) model of Kim and Rudd (Phys. Rev. A 50, 3954), a formula with no fitted constant, on the binding and kinetic energies of Hartree–Fock orbitals from PySCF 2.15.1. Those are in def2-TZVP. The level with the largest share (100%) of the orbital that ωB97X-D3(BJ)'s ion lacks is moved to ωB97M-V's vertical ionisation energy, as is any that lies above that, and the others keep Hartree–Fock's energies, which are often too deep. The rates depend strongly on those levels, so they're rougher than the peak. It's the total over all the ions that a collision gives, but leaves out excitation followed by autoionisation. Orbitals of like energies are listed together. Atoms beyond Ne have that basis uncontracted, and SBKJC core potentials, after Huo and Kim (Chem. Phys. Lett. 319, 576). Ionisation from those cores is left out.", "on_G₀W₀'s_levels": "The same sum, on ωB97X-D3(BJ)'s orbitals in that basis, with their binding energies from PySCF's G₀W₀ (density-fitted, by analytic continuation), and with no level moved. Each estimates a band of the photoelectron spectrum, without spin–orbit coupling, though beyond about 20 eV a real band often breaks up into satellites. Levels that DFT puts deeper than 40 eV only keep DFT's energies, and are marked so. A level's make-up is Löwdin's, in the free atoms' orbitals. Each spin has levels of its own, which only roughly stand for the ion's multiplets.", "dipole_and_polarisability": "ωB97M-V without its VV10 term, in PySCF, with all electrons in x2c-TZVPPall and diffuse functions. The polarisability is the electronic part alone, from the dipole in small static fields."}, "checks_against_measurements": ["On 13 measured peak cross sections of main-group molecules (etchants, CO2 and halides of Si, Ga, Ge and Sn), BEB on Hartree–Fock's levels is off by a mean of 1.54 Å² (20.6%), and it misses the limits that were set beforehand (20% in values, 50% in their differences, and 85% of those with the right sign). Its mean signed error is -9.8%, and its largest is 3.71 Å². Its differences between related molecules are 38% off, and 10 of the 11 that are clearly not zero have the right sign. On those 13, BEB on G₀W₀'s levels is off by 22.7%, and misses the limits too. On 7 more (alcohols, oxides of nitrogen and C2H2), which are too few to judge, the two are off by 12.5% and 20.6%, or 16.1% and 19.5% with a rough value for SiMe4.", "The rates, and the cross sections away from the peak, aren't checked.", "On 240 measured photoelectron bands up to 20 eV, of 50 small closed-shell molecules with no metal (matched in order), G₀W₀ is off by a mean of 0.24 eV (1.6%) and at most 1.0 eV, which passes the limit of 3% that was set beforehand. On 58 measured first bands of closed shells, many with heavy atoms, G₀W₀ is off by a mean of 0.15 eV (1.3%) and at most 0.5 eV, which passes the limit of 3% that was set beforehand. Radicals' aren't checked.", "On 16 measured polarisabilities (of hydrides, halides, three metallocenes and OsO4), ωB97M-V is off by a mean of 0.31 Å³ (3.6%), which passes the limit of 6% that was set beforehand, as do its trends. It had no case like this one, so this counts as unchecked."], "vertical_ionisation_energy_eV": {"ωB97M-V": 4.89, "PBE0-D3(BJ)": 4.93, "r²SCAN-D4": 5.01, "B2GP-PLYP-D3(BJ)": 4.85, "CCSD(T)": 4.89}, "Hartree–Fock_orbitals_[binding_eV,kinetic_eV,electrons]": [[4.8, 10.3, 1, "moved to the ionisation energy"], [8.5, 19.8, 1], [9.7, 21.7, 1], [14.0, 37.1, 2], [18.5, 36.0, 4], [26.6, 122.9, 10], [32.5, 49.1, 2], [96.1, 89.6, 6], [143.5, 59.8, 2], [424.3, 601.9, 2]], "BEB_cross_section_Å²": {"8 eV": 2.05, "10 eV": 3.12, "12 eV": 4.11, "15 eV": 5.21, "20 eV": 6.5, "30 eV": 7.99, "50 eV": 8.95, "70 eV": 8.84, "100 eV": 8.25, "200 eV": 6.39, "500 eV": 3.8, "1000 eV": 2.34}, "its_peak": {"eV": 56, "Å²": 8.97}, "BEB_rate_coefficient_for_Maxwellian_electrons_m³_per_s": {"kT = 2 eV": {"value": 4.6e-15, "with_the_methods'_highest_and_lowest_ionisation_energies": [4.1e-15, 4.7e-15]}, "kT = 3 eV": {"value": 1.4e-14, "with_the_methods'_highest_and_lowest_ionisation_energies": [1.3e-14, 1.4e-14]}, "kT = 5 eV": {"value": 4e-14, "with_the_methods'_highest_and_lowest_ionisation_energies": [3.8e-14, 4.1e-14]}, "kT = 10 eV": {"value": 1.1e-13, "with_the_methods'_highest_and_lowest_ionisation_energies": [1.1e-13, 1.1e-13]}}, "on_G₀W₀'s_levels": {"G₀W₀_levels_[binding_eV,kinetic_eV,electrons,make-up]": [[4.7, 11.3, 1, "96% In 5p"], [9.1, 25.0, 1, "78% In 5s"], [9.7, 27.2, 1, "70% In 5s, 22% N 2p"], [12.8, 34.3, 2, "68% N 2p, 24% In 5s"], [17.6, 36.8, 4, "65% N 2p, 32% H 1s"], [23.2, 121.5, 10, "100% In 4d"], [28.6, 49.9, 2, "60% N 2s, 35% H 1s"], [83.8, 89.9, 6, "100% In 4p", "DFT's"], [127.0, 60.5, 2, "100% In 4s", "DFT's"], [392.9, 601.4, 2, "100% N 1s", "DFT's"]], "BEB_cross_section_Å²": {"8 eV": 2.19, "10 eV": 3.14, "12 eV": 4.06, "15 eV": 5.17, "20 eV": 6.53, "30 eV": 8.26, "50 eV": 9.42, "70 eV": 9.37, "100 eV": 8.8, "200 eV": 6.88, "500 eV": 4.11, "1000 eV": 2.53}, "its_peak": {"eV": 58, "Å²": 9.47}, "BEB_rate_coefficient_for_Maxwellian_electrons_m³_per_s": {"kT = 2 eV": 4.9e-15, "kT = 3 eV": 1.5e-14, "kT = 5 eV": 4.1e-14, "kT = 10 eV": 1.1e-13}, "agreement": "Its first level, at 4.74 eV, is 1% below ωB97M-V's vertical ionisation energy without its spin–orbit shift. Its peak is 5% above that on Hartree–Fock's levels, and its rate at kT = 3 eV is 3% above theirs."}, "in_ωB97M-V": {"dipole_moment_D": 3.93, "mean_polarisability_Å³": "It has no value, since the dipole didn't change linearly with the field."}, "atoms_in_ωB97X-D3(BJ)_Å": "In 0.000 0.000 0.000; N -0.196 2.187 -1.479; H 0.409 2.912 -1.108; H 0.049 2.034 -2.451; H -1.146 2.539 -1.442", "run_times": ["ωB97X-D3(BJ) relaxations of a neutral species, with its vibrations, and its single points in four functionals and with spin–orbit coupling, and its ions at that structure, its Hartree–Fock orbitals and its dipole in small fields, in PySCF (5 atoms): 242 s on 4 vCPUs (AMD EPYC).", "ωB97X-D3(BJ) single points of a neutral and its cation, with the neutral's Hartree–Fock orbitals and G0W0 levels, in PySCF (5 atoms): 14 s on 4 vCPUs (AMD EPYC)."]}